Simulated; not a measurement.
{"formula": "C16H12F3NO4S", "space_group": "P-1", "property": "electric field gradients and quadrupole couplings", "method": {"name": "r²SCAN+rVV10", "program": "dft", "known_error": "In our tests on 74 crystals, 83 quadrupole couplings of various elements lay typically 10% from the measured ones, and within 25% four times in five, though small ones can be far off."}, "notes": ["The gradients are for atoms at rest. Vzz is the tensor's principal value of largest size. A coupling is the size of eQVzz/h, for the isotope's tabulated quadrupole moment Q (Stone, IAEA, INDC(NDS)-0833, 2021). A site's number counts its element's sites in the structure's order.", "Our tests had no ²H, and no ¹⁴N in a molecule. Where water or a CH₃, NH₃ or NH₄ group turns, a measured coupling is an average, and can be far smaller.", "The remaining notes are on the crystal's structure and ground state.", "In a crystal of molecules, the gap in r²SCAN+rVV10 was typically 35 to 45% narrower than by G₀W₀ in our tests."], "caution": "Some of these results are doubtful; see the notes after them.", "values": {"sites": {"C1": {"Vzz_1e21_V_per_m2": 4.26, "asymmetry": 0.45}, "C2": {"Vzz_1e21_V_per_m2": 2.9, "asymmetry": 0.04}, "C3": {"Vzz_1e21_V_per_m2": 2.93, "asymmetry": 0.24}, "C4": {"Vzz_1e21_V_per_m2": -4.18, "asymmetry": 0.05}, "C5": {"Vzz_1e21_V_per_m2": -1.51, "asymmetry": 0.83}, "C6": {"Vzz_1e21_V_per_m2": 3.32, "asymmetry": 0.08}, "C7": {"Vzz_1e21_V_per_m2": -2.45, "asymmetry": 0.52}, "C8": {"Vzz_1e21_V_per_m2": -3.11, "asymmetry": 0.43}, "C9": {"Vzz_1e21_V_per_m2": 0.81, "asymmetry": 0.64}, "C10": {"Vzz_1e21_V_per_m2": 2.69, "asymmetry": 0.42}, "C11": {"Vzz_1e21_V_per_m2": 3.78, "asymmetry": 0.15}, "C12": {"Vzz_1e21_V_per_m2": 2.58, "asymmetry": 0.1}, "C13": {"Vzz_1e21_V_per_m2": 2.63, "asymmetry": 0.09}, "C14": {"Vzz_1e21_V_per_m2": 3.18, "asymmetry": 0.24}, "C15": {"Vzz_1e21_V_per_m2": 3.7, "asymmetry": 0.34}, "C16": {"Vzz_1e21_V_per_m2": -2.21, "asymmetry": 0.76}, "H1": {"Vzz_1e21_V_per_m2": 2.87, "asymmetry": 0.06, "isotope": "2H", "quadrupole_coupling_size_MHz": 0.199, "highest_NQR_line_MHz": 0.152}, "H2": {"Vzz_1e21_V_per_m2": 2.5, "asymmetry": 0.06, "isotope": "2H", "quadrupole_coupling_size_MHz": 0.173, "highest_NQR_line_MHz": 0.132}, "H3": {"Vzz_1e21_V_per_m2": 2.8, "asymmetry": 0.08, "isotope": "2H", "quadrupole_coupling_size_MHz": 0.194, "highest_NQR_line_MHz": 0.149}, "H4": {"Vzz_1e21_V_per_m2": 2.79, "asymmetry": 0.03, "isotope": "2H", "quadrupole_coupling_size_MHz": 0.193, "highest_NQR_line_MHz": 0.146}, "H5": {"Vzz_1e21_V_per_m2": 2.84, "asymmetry": 0.06, "isotope": "2H", "quadrupole_coupling_size_MHz": 0.196, "highest_NQR_line_MHz": 0.15}, "H6": {"Vzz_1e21_V_per_m2": 2.79, "asymmetry": 0.04, "isotope": "2H", "quadrupole_coupling_size_MHz": 0.193, "highest_NQR_line_MHz": 0.147}, "H7": {"Vzz_1e21_V_per_m2": 2.84, "asymmetry": 0.07, "isotope": "2H", "quadrupole_coupling_size_MHz": 0.196, "highest_NQR_line_MHz": 0.151}, "H8": {"Vzz_1e21_V_per_m2": 2.86, "asymmetry": 0.06, "isotope": "2H", "quadrupole_coupling_size_MHz": 0.198, "highest_NQR_line_MHz": 0.151}, "H9": {"Vzz_1e21_V_per_m2": 2.77, "asymmetry": 0.04, "isotope": "2H", "quadrupole_coupling_size_MHz": 0.191, "highest_NQR_line_MHz": 0.145}, "H10": {"Vzz_1e21_V_per_m2": 2.89, "asymmetry": 0.08, "isotope": "2H", "quadrupole_coupling_size_MHz": 0.199, "highest_NQR_line_MHz": 0.154}, "H11": {"Vzz_1e21_V_per_m2": 2.87, "asymmetry": 0.06, "isotope": "2H", "quadrupole_coupling_size_MHz": 0.198, "highest_NQR_line_MHz": 0.152}, "H12": {"Vzz_1e21_V_per_m2": 2.81, "asymmetry": 0.06, "isotope": "2H", "quadrupole_coupling_size_MHz": 0.194, "highest_NQR_line_MHz": 0.149}, "O1": {"Vzz_1e21_V_per_m2": 17.4, "asymmetry": 0.46, "isotope": "17O", "quadrupole_coupling_size_MHz": 10.8, "highest_NQR_line_MHz": 3.11}, "O2": {"Vzz_1e21_V_per_m2": -14.0, "asymmetry": 0.23, "isotope": "17O", "quadrupole_coupling_size_MHz": 8.68, "highest_NQR_line_MHz": 2.58}, "O3": {"Vzz_1e21_V_per_m2": 11.8, "asymmetry": 0.14, "isotope": "17O", "quadrupole_coupling_size_MHz": 7.33, "highest_NQR_line_MHz": 2.19}, "O4": {"Vzz_1e21_V_per_m2": 11.3, "asymmetry": 0.15, "isotope": "17O", "quadrupole_coupling_size_MHz": 7.02, "highest_NQR_line_MHz": 2.1}, "N": {"Vzz_1e21_V_per_m2": -10.2, "asymmetry": 0.11, "Vzz_axis": "at 89° to its shortest bond (to C)", "isotope": "14N", "quadrupole_coupling_size_MHz": 5.06, "highest_NQR_line_MHz": 3.94}, "S": {"Vzz_1e21_V_per_m2": 7.91, "asymmetry": 0.21, "isotope": "33S", "quadrupole_coupling_size_MHz": 13.3, "highest_NQR_line_MHz": 6.68}, "F1": {"Vzz_1e21_V_per_m2": 27.3, "asymmetry": 0.03}, "F2": {"Vzz_1e21_V_per_m2": 27.3, "asymmetry": 0.04}, "F3": {"Vzz_1e21_V_per_m2": 26.9, "asymmetry": 0.02}}}, "structure": {"cell": {"a": 8.327, "b": 8.405, "c": 11.973, "alpha": 68.83, "beta": 71.81, "gamma": 89.42}, "sites": [["C", "2i", -0.008, 0.3225, 0.3307], ["C", "2i", 0.0075, 0.776, 0.3225], ["C", "2i", 0.05, 0.3765, 0.6799], ["C", "2i", 0.0447, 0.3255, 0.1957], ["C", "2i", 0.0496, 0.4885, 0.3326], ["C", "2i", 0.1621, 0.7907, 0.3419], ["C", "2i", 0.2107, 0.1932, 0.4159], ["C", "2i", 0.2056, 0.5049, 0.3497], ["C", "2i", 0.2654, 0.0476, 0.9978], ["C", "2i", 0.2605, 0.6552, 0.3578], ["C", "2i", 0.3241, 0.946, 0.9155], ["C", "2i", 0.3444, 0.772, 0.9684], ["C", "2i", 0.3554, 0.0218, 0.7848], ["C", "2i", 0.3954, 0.6766, 0.8929], ["C", "2i", 0.405, 0.9286, 0.7074], ["C", "2i", 0.4257, 0.7562, 0.7626], ["H", "2i", 0.0694, 0.1184, 0.6876], ["H", "2i", 0.1464, 0.7071, 0.6291], ["H", "2i", 0.1721, 0.3928, 0.6916], ["H", "2i", 0.1273, 0.0208, 1.0442], ["H", "2i", 0.205, 0.9063, 0.3496], ["H", "2i", 0.3211, 1.0125, 0.0735], ["H", "2i", 0.3198, 0.7113, 0.0699], ["H", "2i", 0.3413, 0.1568, 0.7428], ["H", "2i", 0.2959, 0.1852, 0.9427], ["H", "2i", 0.3762, 0.6661, 0.3785], ["H", "2i", 0.4094, 0.5417, 0.9336], ["H", "2i", 0.4263, 0.9882, 0.6068], ["O", "2i", 0.0565, 0.1789, 0.4051], ["O", "2i", 0.2705, 0.0655, 0.4641], ["O", "2i", 0.4266, 0.4541, 0.7503], ["O", "2i", 0.4469, 0.7054, 0.555], ["N", "2i", 0.2955, 0.3577, 0.3686], ["S", "2i", 0.4856, 0.631, 0.6704], ["F", "2i", 0.013, 0.8205, 0.8072], ["F", "2i", 0.0171, 0.5448, 0.8764], ["F", "2i", 0.2157, 0.3459, 0.1421]], "relaxed_in": "r²SCAN+rVV10", "starting_structure": "a measured one from the Crystallography Open Database"}, "ground_state": {"method": "r²SCAN+rVV10", "program": "dft", "energy_above_hull_meV_per_atom": 284, "magnetic_order": "none"}, "notes_on_the_results": {"notes": ["By Löwdin's projections, N's p orbital along the axis of Vzz holds 1.66 electrons, and the two across it 1.22 each on average. These counts move charge from anions to cations, so they compare only between sites with like neighbours, and to about 0.03 electron. In our tests such counts followed large changes of a gradient, but not always those of about 10%.", "Where the asymmetry is near 1, Vzz's sign and axis say little.", "The remaining notes are on the crystal's structure and ground state.", "Its volume ends 5% smaller than in the measured structure from which it began. The calculation leaves out thermal and zero-point expansion."]}, "run_times": {"this_property": ["r²SCAN+rVV10 single point with electric field gradients (74 atoms, 72 k-points): 58 s on 16 vCPUs (Intel Xeon).", "r²SCAN+rVV10 single point (74 atoms, 72 k-points): 3.1 min on 16 vCPUs (Intel Xeon).", "Together these used 65 vCPU-minutes."]}}